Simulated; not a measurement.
{"formula": "InSe3", "space_group": "P1", "property": "point defect", "of": {"defect": "In vacancy", "site": ["In", "1a", 0, 0, 0]}, "method": {"name": "r²SCAN+rVV10 supercell at one k-point, searched from several starting structures in PBEsol, corrected for its size, and set against HSE06's band edges", "program": "VASP 6.6.1, with our DFT code for the band edges and the permittivity, and pydefect 0.10.1 for the correction", "known_error": "This sort of defect wasn't checked systematically, but donors' levels deeper than 0.1 eV were 0.4 eV from measured ones on average, and anion vacancies' 0.6 eV; formation energies were 0.5 eV off for Schottky and Frenkel pairs, nearly all in halides, and a like calculation of neutral oxygen vacancies was 0.8 eV off."}, "notes": ["Charges from +3 to −3 were calculated, in a supercell of 48 atoms whose images lie 10.9 Å apart. There, at one mean-value k-point, away from Γ, VASP relaxed 22 defect structures with PBEsol, and then, with r²SCAN+rVV10, the best at each charge that the defect held. A relaxation stops, often at its first step in the second functional, once it is predicted to gain under 4 meV more in the first or 8 meV in the second, and that gain is counted. One that runs out of steps may have up to 50 meV left. The size correction (after Kumagai and Oba) uses a static permittivity of 9.1 to 15.0 by axis. Of two sites it is on the one that is lowest at a charge of +1, by 0.60 eV in PBEsol. Its other charges were started only there, and on another site its levels may differ.", "Only the nearest neighbours are listed, so longer bonds may be left out."], "caution": "Some of these results are doubtful; see the notes after them.", "values": {"stable_charges": null, "transition_levels": null, "formation_energy_with_fermi_level_at_valence_band_top_eV": null, "formation_energy_with_fermi_level_in_mid_gap_eV": null}, "structure": {"cell": {"a": 4.08, "b": 6.962, "c": 8.953, "alpha": 69.69, "beta": 78.94, "gamma": 77.81}, "sites": [["In", "1a", 0, 0, 0], ["In", "1a", 0.4384, 0.7102, 0.3878], ["Se", "1a", 0.03, 0.6368, 0.2178], ["Se", "1a", 0.0359, 0.0206, 0.7051], ["Se", "1a", 0.2864, 0.4695, 0.6763], ["Se", "1a", 0.3289, 0.1021, 0.3473], ["Se", "1a", 0.3964, 0.2156, 0.0603], ["Se", "1a", 0.8138, 0.7211, 0.724]], "relaxed_in": "r²SCAN+rVV10", "starting_structure": "a calculated one from the Alexandria database"}, "ground_state": {"method": "r²SCAN+rVV10", "program": "our DFT code", "energy_above_hull_meV_per_atom": 63, "magnetic_order": "none"}, "notes_on_the_results": {"notes": ["The band edges are HSE06's, by our DFT code, 1.4 eV apart. Aligned by the mean electrostatic potential, HSE06's valence-band top lies 0.32 eV below r²SCAN+rVV10's, and its conduction-band bottom 0.23 eV above r²SCAN+rVV10's, whose gap is 0.90 eV with the supercell's settings. Unless it is said below, a deep level stays put while those edges move, so its depth changes by that edge's shift.", "The defect's levels aren't settled, since at a charge of +3 the whole cell rearranged. Started from the same rearrangement, the perfect supercell gains nothing that matters in PBEsol, so the rearrangement is the defect's own, and reaches too far for this cell.", "The study goes on without counting those runs of the defect, so none of the numbers below is settled. That leaves no calculated state at a charge of +3, though one there may be stable. It may lie far lower, so any formation energy below may be far too high, and any charge beyond those that were calculated is a guess. As the Fermi level rises through the gap, the defect's charge goes from +1 to 0, then −1, then −2, then −3. (+1/0) lies 0.28 eV above the valence-band top and 1.17 eV below the conduction-band bottom. (0/−1) lies 0.55 eV above the valence-band top and 0.89 eV below the conduction-band bottom. (−1/−2) lies 0.81 eV above the valence-band top and 0.64 eV below the conduction-band bottom. (−2/−3) lies 1.18 eV above the valence-band top and 0.27 eV below the conduction-band bottom.", "At a charge of +1, one Se atom nearby moves 2.0 Å towards the site, and then has 2 Se at 2.33 to 2.47 Å, and 4 atoms have between them formed 2 Se–Se bonds of 2.47 to 2.71 Å. At a charge of 0, with one unpaired electron and 72% of the atoms' spin on three Se, one Se atom nearby moves 2.0 Å towards the site, and then has 2 Se at 2.34 to 2.46 Å. At a charge of −1, one Se atom nearby moves 1.0 Å towards the site, and then has 2 Se at 2.31 to 2.65 Å and 1 In at 2.78 Å, while 3 other Se atoms move 0.5 to 0.7 Å. At a charge of −2, with one unpaired electron and 82% of the atoms' spin on four Se, its 4 nearest Se (at first 2.57 to 2.66 Å away) move about 0.1 Å inwards. At a charge of −3, its 4 nearest Se (at first 2.57 to 2.66 Å away) move by up to 0.4 Å inwards.", "Formation energy, not settled: 0.68 eV with the Fermi level in mid-gap (0.57 eV at the valence-band top and −0.96 eV at the conduction-band bottom), under the conditions of growth that favour the defect most, with a chemical potential, counted from the element at 0 K, of −1.69 eV for In, in equilibrium with elemental Se and solid In₂Se₃ (structure by analogy). Where the energy is below zero, the defect would form until it had moved the Fermi level. These energies put the crystal 63 meV per atom above its competing phases of other formulas, so it is taken as level with them, which narrows the chemical potentials' range or fixes them.", "At a charge of −2 the defect can capture a hole from the valence-band top, which frees 0.81 eV. Its luminescence isn't settled, since its levels aren't, so these numbers are only for information. The atoms then move, by 8.7 amu^½ Å in mass-weighted distance, and give 0.31 eV to phonons, so the emission peaks at 0.50 eV. Of that relaxation, 0.10 eV is the correction for the cell's size, mostly for the ions' polarisation beyond it. The motion and its forces are only those within the cell. By the forces that set off that motion, the phonons' mean energy is 10 meV, and so the Huang–Rhys factor is 30. That makes the band 0.13 eV wide at half its height in the cold, and 0.30 eV at 300 K. The two states' parabolas cross 0.20 eV up, which is the classical barrier to capture without light. Any error in HSE06's gap passes into these energies.", "At a charge of +3 at least one starting structure didn't settle, or rearranged the whole cell, and is left out. That near the conduction-band bottom, and at so high a charge, (−2/−3) may not lie in the gap at all, given the error of the correction for the cell's size.", "The remaining notes are on the crystal's structure and ground state.", "At its size, the gap in r²SCAN+rVV10 is typically 20 to 40% too narrow, by our tests, and can be under half the real one."]}, "run_times": {"this_property": ["Our DFT code, r²SCAN single point, 2 runs (8 atoms): 11 s (48 k-points) and 47 s (160 k-points) on 4 vCPUs (Intel Xeon).", "Our DFT code, r²SCAN single point with band energies, 4 runs (8 atoms): from 12 s (48 k-points, bands at 47 k-points) to 39 s (48 k-points, bands at 153 k-points) on 4 vCPUs, summing to 95 s.", "Our DFT code, HSE06 single point with band energies (8 atoms, 84 k-points, bands at 6 k-points): 4.4 min on 16 vCPUs (AMD EPYC).", "Our DFT code, r²SCAN DFPT Γ-point phonons, permittivity and Born charges with their ground state (8 atoms, 112 k-points, further k-points of its own for the field's response): 8 s on one H100 GPU.", "pydefect, finite-size charge corrections, 25 runs: 1 to 3 s each on 4 vCPUs (AMD EPYC), summing to 62 s.", "Its runs, timed or not, include those on the perfect crystal, and any on an element, but not those behind its hull of competing phases."]}}